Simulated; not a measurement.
{"formula": "AlSnBrCl4", "space_group": "C2/m", "property": "spin–orbit splittings at the band edges", "method": {"name": "r²SCAN with spin–orbit coupling", "program": "dft", "known_error": "In our tests on 11 semiconductors with no atom heavier than tellurium, r²SCAN's split-off energies were typically 5% under the measured ones (in Carrier and Wei, arXiv:cond-mat/0403409), while its gaps are usually too narrow, and its spin splittings have had only one test against measurement (Sakano et al., arXiv:1205.3005)."}, "notes": ["The bands, and so the gap, were made self-consistent with spin–orbit coupling, with no atom moved.", "The crystal has an inversion, which with time reversal keeps every level twofold, so no band's spins are split.", "Coordinates of k are in the reciprocal axes of the conventional cell.", "The remaining notes are on the crystal's structure and ground state.", "The gap of a halide in r²SCAN+rVV10 is typically 25 to 35% too narrow, by our tests."], "values": {"r²SCAN_gap_without_the_coupling_eV": 3.73, "r²SCAN_gap_with_the_coupling_eV": 3.66, "valence_top_at": "zone-boundary point k = (0.5, 0.5, −0.5)", "conduction_bottom_at": "near k = (0.02, 0.52, 0.48)", "valence_spin_splitting_meV": 0, "valence_spin_splitting_coefficient_α_eV_Å": 0, "conduction_spin_splitting_meV": 0, "conduction_spin_splitting_coefficient_α_eV_Å": 0}, "structure": {"cell": {"a": 11.639, "b": 9.03, "c": 9.526, "beta": 114.49}, "sites": [["Al", "4i", 0.1404, 0, 0.3371], ["Sn", "4i", 0.4381, 0, 0.7635], ["Br", "4i", 0.3317, 0, 0.9689], ["Cl", "4i", 0.1589, 0, 0.571], ["Cl", "4i", 0.3286, 0, 0.3531], ["Cl", "8j", 0.0284, 0.1843, 0.2075]], "relaxed_in": "r²SCAN+rVV10", "starting_structure": "a calculated one from the Alexandria database"}, "ground_state": {"method": "r²SCAN+rVV10", "program": "dft", "energy_above_hull_meV_per_atom": 44, "magnetic_order": "none"}, "notes_on_the_results": {"notes": ["Without the coupling, neither edge is a threefold level that lies clear of the other bands, so no split-off energy is given."]}, "run_times": {"this_property": ["r²SCAN single point (14 atoms, 18 k-points): 12 s on 4 vCPUs (Intel Xeon).", "r²SCAN single point (14 atoms, 100 k-points): 15 s on 16 vCPUs (Intel Xeon).", "r²SCAN single point with band energies, 2 runs (14 atoms, 18 k-points): 13 s (bands at 80 k-points) and 15 s (bands at 73 k-points) on 16 vCPUs (Intel Xeon).", "r²SCAN+SOC single point with band energies (14 atoms, 18 k-points, with a search for the band edges over many further k-points): 9 s on 16 vCPUs (Intel Xeon).", "Together these used 15 vCPU-minutes."]}}